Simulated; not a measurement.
{"formula": "Mn2Pd3Sn", "space_group": "C2/m", "property": "magnetic moments under pressure", "method": {"name": "r²SCAN, from cells of slightly less and more volume with the shape and atoms relaxed, at 0 K", "program": "dft", "known_error": "In our tests of r²SCAN on three strongly magnetic metals, the net moment's fall with pressure was within 12% of the measured one in two of them, but three times too small in YFe₂, and in 29 crystals whose d ln m/d ln V was 1 or more, another meta-GGA found no magnetic order in half, and typically differed by a factor of two in the rest."}, "notes": ["r²SCAN can give V, Cr or Mn moments that are too large, or that the real metal lacks, and may then make it far too soft. In one test, on ten metals in which a third or more of the atoms were of those elements and had at least 1 μB, three bulk moduli were 24 to 43% below the measured ones, and the rest within 18%.", "The values leave out spin–orbit coupling.", "The remaining notes are on the crystal's structure and ground state.", "r²SCAN can give a metal moments that are too large, or that the real one lacks, and can choose the wrong order.", "r²SCAN's large moments on Mn made several metals' volumes over 5% too large in our tests."], "caution": "The crystal's structure or ground state is in some doubt; see the notes after the results.", "values": {"log_moment_slope_with_log_volume": 0.33, "hydrostatic_bulk_modulus_GPa": 137}, "structure": {"cell": {"a": 8.1, "b": 4.28, "c": 11.071, "beta": 97.42}, "sites": [["Mn", "2a", 0, 0, 0], ["Mn", "2c", 0, 0, 0.5], ["Mn", "4i", 0.3442, 0, 0.3417], ["Pd", "4i", 0.0125, 0, 0.2578], ["Pd", "4i", 0.3269, 0, 0.5797], ["Pd", "4i", 0.3415, 0, 0.0855], ["Sn", "4i", 0.3237, 0, 0.8316]], "relaxed_in": "r²SCAN", "starting_structure": "a calculated one from the Materials Project"}, "ground_state": {"method": "r²SCAN", "program": "dft", "energy_above_hull_meV_per_atom": 25, "magnetic_order": "antiferromagnetic", "kind_of_order_is_decided_in_this_method": false}, "notes_on_the_results": {"notes": ["With 2% less and more volume (steps of 0.02 in ln V), and the shape and atoms relaxed, in the same magnetic order, the pressure changes by +2.87 and −2.60 GPa, which is a bulk modulus of 137 GPa. Each 1% of volume changes a by 0.20%, b by 0.43% and c by 0.33%, and the angles too.", "The integral of the spin density's size, which is 1.53 μB per atom, changes by −0.68% when squeezed and by +0.65% when stretched, so d ln m/d ln V is 0.33.", "The remaining notes are on the crystal's structure and ground state.", "The crystal's relaxation began in space group P-3m1 with 12 atoms in the primitive cell, and didn't keep that symmetry.", "The magnetic order is undecided, since the lowest states are too close to rank with confidence.", "Against the structure on which the magnetic orders were first compared, the lowest one's relaxation strains the crystal by up to 8.8% and shifts atoms by up to 0.10 Å."]}, "run_times": {"this_property": ["r²SCAN relaxation in a fixed cell, 9 runs (24 atoms, 240 k-points, spin-polarised): from 80 s to 3.0 min (both of those: 3 steps) on 16 vCPUs (Intel Xeon), summing to 18 min."]}}